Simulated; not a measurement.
{"formula": "GaNpSn2Br8", "space_group": "P2/m", "property": "Bader charges", "method": {"name": "r²SCAN+U (U = 1 eV on Np), with Bader's analysis of the density", "program": "our DFT code", "known_error": "In our tests on over 100 crystals, our DFT code's and VASP's mean charges of an element differed by 0.01 e in the median, and by about 0.3 e at most, in perchlorates, where our DFT code's match a calculation with all the electrons."}, "notes": ["Sites are numbered by element in the order of the structure's list, and are given only where an element's atoms differ by 0.05 e or more.", "A Bader charge is not an oxidation state: in a salt it's usually smaller, and in an alloy it also counts how the atoms share the space.", "Our own script averages the atoms' charges, and gives any maximum of the density on a bond between two like atoms of a non-metal or metalloid to those atoms.", "The values leave out spin–orbit coupling.", "The remaining notes are on the crystal's structure and ground state.", "The ground state's moments on neptunium are the spins alone, without the orbital moments that spin–orbit coupling brings. The real moments on neptunium, and their order, may be quite different, or they may vanish.", "With spin–orbit coupling a gap in r²SCAN+U is usually too narrow, so it needn't be nearer the real one than the gap without.", "r²SCAN+U can choose the wrong magnetic order, or give one to a crystal that really has none."], "caution": "The crystal's structure or ground state is in some doubt; see the notes after the results.", "values": {"mean_charges_e": {"Ga": 0.7, "Np": 2.0, "Sn": 1.23, "Br": -0.64}, "charges_of_unlike_sites_e": {"Br1": -0.6, "Br2": -0.67, "Br3": -0.66}, "mean_basin_volumes_Å3": {"Ga": 24.4, "Np": 22.4, "Sn": 24.4, "Br": 41.0}}, "structure": {"cell": {"a": 6.874, "b": 8.858, "c": 7.114, "beta": 91.03}, "sites": [["Ga", "1a", 0, 0, 0], ["Np", "1b", 0, 0.5, 0], ["Sn", "2l", 0.5, 0.2421, 0.5], ["Br", "2m", 0.2688, 0, 0.6466], ["Br", "2n", 0.2404, 0.5, 0.6671], ["Br", "4o", 0.2484, 0.2616, 0.1522]], "relaxed_in": "r²SCAN+U (U = 1 eV on Np)", "starting_structure": "a calculated one from the Alexandria database"}, "ground_state": {"method": "r²SCAN+U", "program": "our DFT code", "energy_above_hull_meV_per_atom": 71, "magnetic_order": "ferromagnetic", "kind_of_order_is_decided_in_this_method": false}, "notes_on_the_results": {"notes": ["The basins leave out 2% of the cell, where the density is under 0.001 electrons per bohr³.", "The remaining notes are on the crystal's structure and ground state.", "The magnetic order is undecided, since the lowest states are too close to rank with confidence.", "The gap depends on the order: in r²SCAN+U and on the same k-points, another state, with opposed spins and no net moment, has a gap that is 0.10 eV wider."]}, "run_times": {"this_property": ["Our DFT code, r²SCAN+U single point with Bader charges (12 atoms, 96 k-points, spin-polarised): 76 s on 16 vCPUs (Intel Xeon)."]}}